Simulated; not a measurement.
{"formula": "Li2FeScO4", "space_group": "Imma", "property": "magnetic ground state among collinear orders", "method": {"name": "r²SCAN+U (U = 2.5 eV on Fe)", "program": "dft", "known_error": "On oxides and halides with a U in our tests, it told rightly whether a magnet has a net moment or is an antiferromagnet in 158 of 184, missed measured ordered moments by 0.3 μB on average, and gave an order to 10 of 11 that really have none. Its competing phases and elements may have used any of our builds. Put on one zero, their energies agreed within 0.13 meV per atom in nine of ten, but about one magnetic run in fifty ended in another state."}, "notes": ["The moments are spins alone, and a site's is that within a sphere whose radius is about 0.4 of its atom's shortest bond.", "A label such as O1 counts that element's sites, in the structure's order.", "In our tests on oxides, the gap in r²SCAN with a U missed measured ones by 0.5 eV on average, and was about as often too wide as too narrow."], "caution": "Some of these results are doubtful; see the notes after them.", "structure": {"cell": {"a": 5.966, "b": 6.103, "c": 8.48}, "sites": [["Li", "4a", 0, 0, 0], ["Li", "4c", 0.25, 0.25, 0.25], ["Fe", "4d", 0.25, 0.25, 0.75], ["Sc", "4b", 0, 0, 0.5], ["O", "8h", 0, 0.0182, 0.7471], ["O", "8i", 0.2397, 0.25, 0.5081]], "relaxed_in": "r²SCAN+U (U = 2.5 eV on Fe)", "starting_structure": "a calculated one, made by putting other elements into a structure from the Materials Project or the Crystallography Open Database and relaxing it with the learned potential PET-OMat"}, "values": {"magnetic_order": "antiferromagnetic", "kind_of_order_is_decided_in_this_method": true, "net_moment_μB_per_formula_unit": 0.0, "site_moments_μB": {"Fe": [4.0, -4.0], "O1": [0.22, -0.22], "O2": [0.11, -0.11]}, "list_of_orders": [{"order": "the ground state's order (spins opposed in none of the Fe–Fe pairs at 2.98 Å, all at 5.22 Å and none at 6.10 Å)", "energy_meV_per_magnetic_atom": -6.3}, {"order": "spins opposed in none of the Fe–Fe pairs at 2.98 Å, half at 5.22 Å and all at 6.10 Å", "energy_meV_per_magnetic_atom": -4.2}, {"order": "spins opposed in half of the Fe–Fe pairs at 2.98 Å, half at 5.22 Å and all at 6.10 Å", "energy_meV_per_magnetic_atom": -1.8}, {"order": "spins opposed in half of the Fe–Fe pairs at 2.98 Å, half at 5.22 Å and none at 6.10 Å", "energy_meV_per_magnetic_atom": -1.5}, {"order": "parallel spins", "energy_meV_per_magnetic_atom": 0}, {"order": "spins opposed in all of the Fe–Fe pairs at 2.98 Å, none at 5.22 Å and none at 6.10 Å", "energy_meV_per_magnetic_atom": 3.3}]}, "ground_state": {"method": "r²SCAN+U", "program": "dft", "energy_above_hull_meV_per_atom": 47}, "notes_on_the_results": {"notes": ["By their coarse meshes of k-points, the list's energies can be several meV off.", "Spins are parallel out to 2.98 Å, and opposed in all of the Fe–Fe pairs at 5.22 Å and in none at 5.97 Å. The spins form alternating (001) layers, 4.2 Å apart.", "This is the lowest state found from ten collinear starts. The list's distances and energies, per Fe, are from rougher runs with fewer k-points, on the structure relaxed from parallel spins. With the full k-points, and relaxed only where that promised a gain, this state lies 6.3 meV per Fe below parallel spins. Relaxing this order promised next to no gain, so its structure is the one to which the parallel start relaxed. The list leaves out further states, from +6.7 up."]}}